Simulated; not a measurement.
{"formula": "Ca3Cu2V3O12", "space_group": "I4_1/acd", "property": "Bader charges", "method": {"name": "r²SCAN+U (U = 3 eV on Cu and 1 eV on V), with Bader's analysis of the density", "program": "our DFT code", "known_error": "In our tests on over 100 crystals, our DFT code's and VASP's mean charges of an element differed by 0.01 e in the median, and by about 0.3 e at most, in perchlorates, where our DFT code's match a calculation with all the electrons."}, "notes": ["A Bader charge is not an oxidation state: in a salt it's usually smaller, and in an alloy it also counts how the atoms share the space.", "Our own script averages the atoms' charges, and gives any maximum of the density on a bond between two like atoms of a non-metal or metalloid to those atoms.", "Electrons between the atoms, as in an electride, count as an atom's unless the density has a maximum there.", "The remaining notes are on the crystal's structure and ground state.", "r²SCAN+U can choose the wrong magnetic order, or give one to a crystal that really has none.", "With a U, an order of the d orbitals can distort a crystal far more than it really does."], "caution": "The crystal's structure or ground state is in some doubt; see the notes after the results.", "structure": {"origin_choice": 2, "cell": {"a": 12.34, "c": 12.602}, "sites": [["Ca", "8b", 0, 0.25, 0.125], ["Ca", "16e", 0.1249, 0, 0.25], ["Cu", "16c", 0, 0, 0], ["V", "8a", 0, 0.25, 0.375], ["V", "16e", 0.3746, 0, 0.25], ["O", "32g", 0.0374, 0.059, 0.6621], ["O", "32g", 0.051, 0.1535, 0.9611], ["O", "32g", 0.1579, 0.0367, 0.4432]], "relaxed_in": "r²SCAN+U (U = 3 eV on Cu and 1 eV on V)", "starting_structure": "a calculated one from the Materials Project"}, "values": {"mean_charges_e": {"Ca": 1.63, "Cu": 1.11, "V": 2.25, "O": -1.15}, "mean_basin_volumes_Å3": {"Ca": 11.5, "Cu": 9.6, "V": 7.4, "O": 13.7}}, "ground_state": {"method": "r²SCAN+U", "program": "our DFT code", "energy_above_hull_meV_per_atom": 16, "magnetic_order": "ferromagnetic", "kind_of_order_is_decided_in_this_method": false}, "notes_on_the_results": {"notes": ["The remaining notes are on the crystal's structure and ground state.", "The crystal's relaxation began in space group Ia-3d with 80 atoms in the primitive cell, and didn't keep that symmetry.", "The magnetic order is undecided, since the lowest states are too close to rank with confidence.", "The ground state's Fermi level lies about 0.2 eV above a gap of about 0.8 eV, with 4 electrons between them for every 80 atoms, and about 0.3 eV below a gap of about 1.0 eV, with 4 holes between them for every 80 atoms.", "The crystal comes out as a metal with its U, which suits insulators: a U favours moments, and an order of charges or orbitals that would open a gap can be missed."]}, "run_times": {"this_property": ["Our DFT code, r²SCAN+U single point with Bader charges (80 atoms, 96 k-points, spin-polarised): 11 min on 16 vCPUs (Intel Xeon)."]}}